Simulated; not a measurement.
{"formula": "SrPt2Sb2", "space_group": "I4/mmm", "property": "optical response and colour of a metal", "method": {"name": "r²SCAN", "program": "dft", "known_error": "In our tests on 21 metals, its reflectance near 633 nm missed the measured one by 4 percentage points in the median, but by 19 to 28 in copper, TiN and AuAl₂, and in an earlier test by 38 in VN."}, "notes": ["The spectrum is that of independent particles, without local fields or spin–orbit coupling. The free electrons' damping isn't calculated, but taken as 0.1 eV. The transitions between bands are smeared by 0.1 eV, and their lifetimes, which would smooth peaks and dips, are left out.", "A reflectance is a flat surface's at normal incidence, and the colour is that of its mirror reflection in daylight. They and ε are means over polarisations. The film is free-standing and has that mean ε, and the sunlight is AM1.5G. The sphere is far smaller than the wavelength, and a value for a range is a mean over photon energy.", "The lowest plasmon is taken as the first energy at which ε₁ rises through zero with an ε₂ under 2, or under 5 if that zero is sharp. The strongest peak of energy loss can lie far higher. Over 8 eV ε₁ often grazes zero, so the plasmon can be many eV wide, and another zero could have counted. Its energy hasn't been tested against measurement."], "caution": "The crystal's structure or ground state is in some doubt; see the notes after the results.", "values": {"unscreened_plasma_energy_of_free_electrons_eV": 4.92, "least_unscreened_plasma_energy_over_polarisations_eV": 4.82, "polarisation_of_plasmon_and_onset": "none, as they are those of the mean ε", "lowest_plasmon_eV": 13.42, "interband_onset_eV": null, "reflectance_percent": {"450 nm": 54, "550 nm": 59, "633 nm": 52, "650 nm": 51}, "permittivity_at_633_nm": {"ε1": 7.5, "ε2": 19}, "interband_ε2": {"0.5 eV": 41, "0.75 eV": 16, "1 eV": 9.4, "1.25 eV": 8.4, "1.5 eV": 12, "2 eV": 19, "3 eV": 9.0, "5 eV": 7.3}, "colour_CIELAB": {"L*": 81, "a*": -6, "b*": 2, "C*": 7}, "sunlight_absorbed_by_an_opaque_piece_percent": 44, "daylight_through_a_10_nm_film_percent": 20, "width_of_hyperbolic_range_eV": 0.0, "absorption_of_a_small_sphere_in_water_um2_per_um3": {"400 to 700 nm": 21, "700 to 1350 nm": 7.9}, "mean_interband_ε2_from_800_to_2500_nm": 14}, "structure": {"cell": {"a": 4.746, "c": 10.719}, "sites": [["Sr", "2a", 0, 0, 0], ["Pt", "4d", 0, 0.5, 0.25], ["Sb", "4e", 0, 0, 0.3625]], "relaxed_in": "r²SCAN", "starting_structure": "a guess, made by putting other elements into another crystal's structure, and relaxing or resizing it with learned potentials"}, "ground_state": {"method": "r²SCAN", "program": "dft", "energy_above_hull_meV_per_atom": 100, "magnetic_order": "none"}, "notes_on_the_results": {"notes": ["The free electrons' plasma energy is 4.92 eV (4.8 across c and 5.1 along c). The mean ε₁ first rises through zero at 1.29 eV, but with an ε₂ of 9.9 that is too damped to count as a plasmon. The lowest zero that is sharp, or has little loss, is the plasmon at 13.42 eV.", "Up to 8 eV, the mean ε₂ of the transitions between bands has local peaks of 24 at 2.2 eV and 7.8 at 4.7 eV. It is already over 1 at 0.3 eV, the lowest energy that is looked at, so no onset is given. A clear window, in which it stays under 1 just above the plasmon, is looked for only where the plasmon lies under 5 eV.", "At 633 nm, by axis, ε is 14 + 21i across c and −5.4 + 14i along c. Depending on the polarisation, it reflects 49% across c and 57% along c, a contrast of 8 points.", "Between 0.5 and 5 eV, a small sphere of it in water absorbs with its most prominent peak at 3.60 eV, where its cross-section for each volume is 49 μm² per μm³ and ε is −2.0 + 6.4i for the polarisation that absorbs most. The sphere's plasmon needs ε₁ near −3.5 and a small ε₂.", "From 4.82 eV to 6.18 eV, ε₁ is negative for one polarisation and positive for another, and that is the widest of several such stretches. But to count as hyperbolic it has to be larger in size than ε₂ in both, and no such range is 0.05 eV wide. Within that stretch it comes nearest at 5.31 eV, where ε is −0.83 + 6.2i across c and 1.0 + 7.3i along c.", "The remaining notes are on the crystal's structure and ground state.", "Another structure of this formula, one built by analogy with a form of SrPd₂Sb₂, in space group P4/nmm, lies 98 meV per atom below the crystal."]}, "run_times": {"this_property": ["r²SCAN single point with independent-particle optics (5 atoms, 512 k-points, 89 bands, k·p interpolation between the k-points): 1.7 min on 4 vCPUs (Intel Xeon)."]}}